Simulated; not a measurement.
{"formula": "ScMg2Zr4", "space_group": "Cmmm", "property": "magnetic moments under pressure", "method": {"name": "r²SCAN, from cells of slightly less and more volume with the shape and atoms relaxed, at 0 K", "program": "dft", "known_error": "In our tests of r²SCAN on three strongly magnetic metals, the net moment's fall with pressure was within 12% of the measured one in two of them, but three times too small in YFe₂, and in 29 crystals whose d ln m/d ln V was 1 or more, another meta-GGA found no magnetic order in half, and typically differed by a factor of two in the rest."}, "caution": "Some of these results are doubtful; see the notes after them.", "values": {"log_moment_slope_with_log_volume": 4.07, "hydrostatic_bulk_modulus_GPa": 58.3}, "structure": {"cell": {"a": 3.12, "b": 34.45, "c": 3.102}, "sites": [["Sc", "2a", 0, 0, 0], ["Mg", "4j", 0, 0.2901, 0.5], ["Zr", "4i", 0, 0.1379, 0], ["Zr", "4j", 0, 0.4277, 0.5]], "relaxed_in": "r²SCAN", "starting_structure": "a calculated one from the Alexandria database"}, "ground_state": {"method": "r²SCAN", "program": "dft", "energy_above_hull_meV_per_atom": 105, "magnetic_order": "ferromagnetic", "kind_of_order_is_decided_in_this_method": false}, "notes_on_the_results": {"notes": ["With 2% less and more volume (steps of 0.02 in ln V), and the shape and atoms relaxed, in the same magnetic order, the pressure changes by +1.21 and −1.12 GPa, which is a bulk modulus of 58.3 GPa. Each 1% of volume changes a by 0.36%, b by 0.25% and c by 0.39%.", "The integral of the spin density's size, which is 0.20 μB per atom, changes by −7.84% when squeezed and by +8.42% when stretched, so d ln m/d ln V is 4.07. The net moment changes by −0.112 and +0.120 μB per formula unit.", "A small strain leads to a lower energy, so the structure may be unstable, and these results are for it with its symmetry kept.", "The remaining notes are on the crystal's structure and ground state.", "The magnetic order is undecided, since the lowest states are too close to rank with confidence. DFT often gives a metal weak moments that the real one lacks, so this one's may not be real."]}, "run_times": {"this_property": ["r²SCAN relaxation in a fixed cell, 8 runs (7 atoms, 484 k-points, spin-polarised): from 9 s (1 step) to 2.6 min (3 steps) on 16 vCPUs, summing to 5.8 min."]}}